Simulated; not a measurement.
{"formula": "Sr2RhPt3Ge4", "space_group": "P-4m2", "property": "Bader charges", "method": {"name": "r²SCAN, with Bader's analysis of the density", "program": "our DFT code", "known_error": "In our tests on over 100 crystals, our DFT code's and VASP's mean charges of an element differed by 0.01 e in the median, and by about 0.3 e at most, in perchlorates, where our DFT code's match a calculation with all the electrons."}, "notes": ["Sites are numbered by element in the order of the structure's list, and are given only where an element's atoms differ by 0.05 e or more.", "A Bader charge is not an oxidation state: in a salt it's usually smaller, and in an alloy it also counts how the atoms share the space.", "Our own script averages the atoms' charges, and gives any maximum of the density on a bond between two like atoms of a non-metal or metalloid to those atoms.", "Electrons between the atoms, as in an electride, count as an atom's unless the density has a maximum there.", "The values leave out spin–orbit coupling."], "caution": "The crystal's structure or ground state is in some doubt; see the notes after the results.", "structure": {"cell": {"a": 4.328, "c": 10.331}, "sites": [["Sr", "2g", 0, 0.5, 0.2534], ["Rh", "1a", 0, 0, 0], ["Pt", "1b", 0.5, 0.5, 0], ["Pt", "2g", 0, 0.5, 0.6263], ["Ge", "1c", 0.5, 0.5, 0.5], ["Ge", "1d", 0, 0, 0.5], ["Ge", "2g", 0, 0.5, 0.8735]], "relaxed_in": "r²SCAN", "starting_structure": "a calculated one from the Alexandria database"}, "values": {"mean_charges_e": {"Sr": 1.42, "Rh": -0.49, "Pt": -1.14, "Ge": 0.27}, "charges_of_unlike_sites_e": {"Pt1": -0.93, "Pt2": -1.25, "Ge1": 0.34, "Ge2": 0.34, "Ge3": 0.19}, "mean_basin_volumes_Å3": {"Sr": 17.4, "Rh": 20.1, "Pt": 24.3, "Ge": 16.4}}, "ground_state": {"method": "r²SCAN", "program": "our DFT code", "energy_above_hull_meV_per_atom": 13, "magnetic_order": "ferromagnetic", "kind_of_order_is_decided_in_this_method": false}, "notes_on_the_results": {"notes": ["The remaining notes are on the crystal's structure and ground state.", "The magnetic order is undecided, since the lowest states are too close to rank with confidence. DFT often gives a metal weak moments that the real one lacks, so this one's may not be real."]}, "run_times": {"this_property": ["Our DFT code, r²SCAN single point with Bader charges (10 atoms, 512 k-points, spin-polarised): 38 s on 16 vCPUs (AMD EPYC)."]}}